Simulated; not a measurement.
{"formula": "Co3CdN", "space_group": "Pm-3m", "property": "surface energy and work function", "of": {"face": "(1 1 0)", "terminations": ["2 Co, with CoCdN at 1.35 Å beneath it as cut", "CoCdN, with 2 Co at 1.35 Å beneath it as cut"]}, "method": {"name": "r²SCAN on a slab", "program": "dft", "known_error": "In our r²SCAN tests on four faces of Fe and Ni, work functions were 0.25 to 1.0 eV too low, and Fe's mean surface energy matched measurement; other magnets' are untested."}, "notes": ["The slab was started in the crystal's magnetic order, and no other was tried at the face.", "The surface stress is rough: in our test on one face of a metal, it went from 0.8 to 1.9 N/m with the mesh and the thickness.", "The moments are sizes, for each element's outermost atoms, however deep those lie. Each is within a sphere whose radius is about 0.4 of its atom's shortest bond, so a change in that bond at the face changes the value by that alone.", "The cut breaks 29.1 Co–Cd (2.70 Å), 29.1 Co–Co (2.70 Å) and 9.7 Co–N (1.91 Å) bonds per nm², for the two new faces together.", "The slab's two sides differ, so its energy and stress are their means, and any pair of numbers is in the order of the terminations.", "The slab is bare and stoichiometric. A learned potential (PET-OMat) chose its cut and starting positions, from which r²SCAN relaxed it, with its middle held. A reconstruction may have been missed, and no other thickness was tried.", "The remaining notes are on the crystal's structure and ground state.", "r²SCAN can give a metal moments that are too large, or that the real one lacks, and can choose the wrong order.", "r²SCAN puts the magnetic metals Cr, Fe and Co too low in energy beside many of their compounds, so this crystal's energy above the hull may be too high."], "caution": "Some of these results are doubtful; see the notes after them.", "values": {"mean_surface_energy_J_per_m2": 1.84, "work_function_eV": [4.22, 3.84], "mean_tensile_surface_stress_averaged_over_directions_N_per_m": 0.8, "outer_atoms_move_out_from_slab_middle_A": [{"Co": -0.1}, {"Co": -0.07, "N": -0.08, "Cd": 0.05}], "moment_within_spheres_of_topmost_atoms_μB": [{"Co": 1.84}, {"Co": 1.49}], "their_moment_within_spheres_in_the_crystal_μB": [{"Co": 1.25}, {"Co": 1.25}]}, "structure": {"cell": {"a": 3.822}, "sites": [["Co", "3c", 0, 0.5, 0.5], ["Cd", "1a", 0, 0, 0], ["N", "1b", 0.5, 0.5, 0.5]], "relaxed_in": "r²SCAN", "starting_structure": "a measured one from the Crystallography Open Database", "slab": {"atoms": 20, "thickness_A": 10.8, "surface_cell": {"a": 3.82, "b": 5.4, "gamma": 90.0}}}, "ground_state": {"method": "r²SCAN", "program": "dft", "energy_above_hull_meV_per_atom": 77, "magnetic_order": "ferromagnetic"}, "notes_on_the_results": {"notes": ["The final run leaves forces of up to 0.47 eV/Å, so the slab isn't fully relaxed.", "The final run lies 0.03 J/m² below the end of the relaxation, so it may be in another state of its spins or orbitals, in which the atoms weren't relaxed.", "Another cut of this face gives 1.72 J/m²."]}, "run_times": {"this_property": ["The learned potential PET-OMat, first guess at the structure, which DFT may not use (5 atoms): 8 s on 4 vCPUs (AMD EPYC).", "The learned potential PET-OMat, screening and relaxations of candidate slabs, 3 runs (at most 96 atoms): from 29 s (1 face) to 2.3 min (7 faces) on 16 vCPUs (AMD EPYC), summing to 3.4 min.", "r²SCAN relaxation in a fixed cell (15 atoms, 100 k-points, spin-polarised, cell with vacuum, 6 steps): 2.4 min on 4 vCPUs (Intel Xeon 6975P-C).", "r²SCAN relaxation in a fixed cell, 4 runs (spin-polarised, cell with vacuum): from 1.8 min (40 atoms, 35 k-points, 6 steps) to 7.1 min (50 atoms, 28 k-points, 9 steps) on 16 vCPUs (Intel Xeon), summing to 13 min.", "r²SCAN single point, 7 runs (spin-polarised): from 35 s (5 atoms, 3,825 k-points) to 6.6 min (40 atoms, 80 k-points, cell with vacuum) on 4 vCPUs, summing to 20 min.", "r²SCAN single point, 3 runs (spin-polarised, cell with vacuum): from 88 s (25 atoms, 100 k-points) to 4.5 min (50 atoms, 60 k-points) on 16 vCPUs, summing to 9.2 min.", "Together these used 8.4 vCPU-hours.", "These runs were for 5 cuts of its faces together."]}}